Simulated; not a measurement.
{"formula": "MgAgAu14", "space_group": "P4/mmm", "property": "Bader charges", "method": {"name": "r²SCAN, with Bader's analysis of the density", "program": "our DFT code", "known_error": "In our tests on over 100 crystals, our DFT code's and VASP's mean charges of an element differed by 0.01 e in the median, and by about 0.3 e at most, in perchlorates, where our DFT code's match a calculation with all the electrons."}, "notes": ["Sites are numbered by element in the order of the structure's list, and are given only where an element's atoms differ by 0.05 e or more.", "A Bader charge is not an oxidation state: in a salt it's usually smaller, and in an alloy it also counts how the atoms share the space.", "Our own script averages the atoms' charges, and gives any maximum of the density on a bond between two like atoms of a non-metal or metalloid to those atoms.", "Electrons between the atoms, as in an electride, count as an atom's unless the density has a maximum there.", "The values leave out spin–orbit coupling."], "values": {"mean_charges_e": {"Mg": 1.65, "Ag": 0.3, "Au": -0.14}, "charges_of_unlike_sites_e": {"Au1": 0.0, "Au2": -0.05, "Au3": -0.01, "Au4": -0.29, "Au5": -0.16}, "mean_basin_volumes_Å3": {"Mg": 5.6, "Ag": 15.0, "Au": 18.5}}, "structure": {"cell": {"a": 5.807, "c": 8.278}, "sites": [["Mg", "1a", 0, 0, 0], ["Ag", "1c", 0.5, 0.5, 0], ["Au", "1b", 0, 0, 0.5], ["Au", "1d", 0.5, 0.5, 0.5], ["Au", "2e", 0, 0.5, 0.5], ["Au", "2f", 0, 0.5, 0], ["Au", "8r", 0.2482, 0.2482, 0.2468]], "relaxed_in": "r²SCAN", "starting_structure": "a calculated one from the Alexandria database"}, "ground_state": {"method": "r²SCAN", "program": "our DFT code", "energy_above_hull_meV_per_atom": 5, "magnetic_order": "none"}, "run_times": {"this_property": ["Our DFT code, r²SCAN single point with Bader charges (16 atoms, 768 k-points): 21 s on 16 vCPUs (AMD EPYC)."]}}